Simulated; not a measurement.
{"formula": "Nd2Mn3Sb4S12", "space_group": "P-1", "property": "refractive index and optical absorption", "method": {"name": "r²SCAN by independent particles, moved to HSE06's gap, without excitons, local fields, phonons or spin–orbit coupling", "program": "our DFT code", "known_error": "We have no test on magnets or with 4f electrons held in the core, and in our tests on 54 other crystals with direct gaps over 1.2 eV, it missed the refractive index measured below the gap by 3% on average."}, "notes": ["In a magnet one shift for all transitions is crude, and those within an ion's own shell, which colour many such crystals, are missing. If p, d or f levels of Sb form a band edge, spin–orbit coupling mixes them, which can brighten a weak or forbidden transition, though not one that parity forbids, and can shrink the spread between polarisations. The 4f electrons of Nd are held in the core, so every transition from or to them is missing, and the real crystal can absorb light below these onsets.", "The onsets share the error of HSE06's gap. In our tests on eight chalcogenides of divalent manganese, HSE06 missed the measured gap by 0.3 eV on average, and was about 1 eV too narrow in the one oxide.", "The remaining notes are on the crystal's structure and ground state.", "Nd is calculated as trivalent, with its 4f electrons held in the core, so their moment and levels are left out. Its PAW file is pslibrary's, regenerated with an added f projector that was set by agreement with VASP.", "The ground state's values with spin–orbit coupling are our DFT code's without it, plus the changes that VASP finds in r²SCAN, since our DFT code can't add it with our PAW files that hold 4f electrons in the core.", "r²SCAN can choose the wrong magnetic order, or give one to a crystal that really has none."], "caution": "Some of these results are doubtful; see the notes after them.", "values": {"refractive_index_at_long_wavelengths": 3.01, "electronic_permittivity": 9.06, "refractive_index_at_589_nm": 3.5, "refractive_index_at_589_nm_by_polarisation": {"at 18° from c": 3.29, "at 50° from a": 3.48, "at 41° from a": 3.72}, "birefringence_at_long_wavelengths": 0.268, "birefringence_at_589_nm": 0.428, "abbe_number": null, "onset_of_direct_absorption_at_1_per_μm_eV": 2.1, "onset_above_band_gap_eV": 0.36, "onset_of_direct_absorption_at_10_per_μm_eV": 2.55, "direct_absorption_at_589_nm_per_μm": 1.0, "efficiency_of_an_ideal_solar_cell_0.5_μm_thick_by_direct_absorption_percent": 16.4}, "structure": {"cell": {"a": 3.906, "b": 10.227, "c": 12.167, "alpha": 93.58, "beta": 98.3, "gamma": 100.84}, "sites": [["Nd", "2i", 0.1168, 0.3446, 0.8614], ["Mn", "1a", 0, 0, 0], ["Mn", "2i", 0.2267, 0.9947, 0.3827], ["Sb", "2i", 0.273, 0.7365, 0.82], ["Sb", "2i", 0.4855, 0.6652, 0.4488], ["S", "2i", 0.0912, 0.4717, 0.6505], ["S", "2i", 0.1369, 0.0849, 0.1966], ["S", "2i", 0.1856, 0.8626, 0.5441], ["S", "2i", 0.265, 0.4405, 0.103], ["S", "2i", 0.4148, 0.821, 0.0231], ["S", "2i", 0.4834, 0.1956, 0.7101]], "relaxed_in": "r²SCAN", "starting_structure": "a measured one from the Crystallography Open Database"}, "ground_state": {"method": "r²SCAN", "program": "our DFT code", "energy_above_hull_meV_per_atom": 10, "magnetic_order_without_4f_moments": "antiferromagnetic"}, "notes_on_the_results": {"notes": ["Every transition is moved up by 0.60 eV, which makes the least direct gap 2.03 eV, as in HSE06. The band gap in HSE06 is 1.74 eV, and without phonons nothing is absorbed between the two.", "The transition across r²SCAN's least direct gap is weak: its Kane energy 2|p|²/m is 0.10 eV, as a mean over polarisations. The first transition at that point whose mean Kane energy is 1 eV or more lies 1.12 eV higher.", "Some polarisation reaches 1 per μm at 2.05 eV, and at 2.25 eV all of them do, a spread of 0.21 eV. The first polarisation lies at 16° from b and the last at 29° from a, 89° apart.", "Up to 9 eV, the mean ε₂, smoothed, has a peak of 13 at 4.7 eV.", "Light of 589 nm lies above the direct gap, so the index there is the real part of a complex one, which we haven't tested and which can change fast with the wavelength. The mean index rises by 0.4267 from 656 to 486 nm, for an Abbe number of 5.9, which doesn't count, since the crystal absorbs at or near those wavelengths.", "Sunlight (AM1.5G) offers 21.3 mA/cm² above the band gap of 1.74 eV, of which a film 500 nm thick on a mirror, with no reflection at its front, absorbs 12.5 by direct transitions. With only the radiative loss of a perfect absorber with that gap, a film's efficiency would be 16.4%.", "The remaining notes are on the crystal's structure and ground state.", "The crystal's relaxation began in space group C2/m with 21 atoms in the primitive cell, and didn't keep that symmetry.", "Without a U, the gap in r²SCAN of a compound with moments on an open d shell can be several times too narrow."]}, "run_times": {"this_property": ["Our DFT code, HSE06 single point with band energies (42 atoms, 6 k-points, bands at 9 k-points, spin-polarised): 27 min on 32 vCPUs (AMD EPYC).", "Our DFT code, r²SCAN single point with independent-particle optics, 2 runs (42 atoms, 48 k-points, spin-polarised): 2.4 min (1 k-point for the optics, 110 empty bands) and 3.7 h (225 empty bands) on 16 vCPUs.", "Together these used 75 vCPU-hours."]}}